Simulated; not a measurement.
{"formula": "BaSrSn3", "space_group": "Cmcm", "property": "Mössbauer parameters", "of": {"nucleus": "119Sn"}, "method": {"name": "r²SCAN", "program": "dft", "known_error": "In our tests its isomer shifts missed 27 measured ones by 0.12 mm/s on average, and its splittings were typically a quarter off, and too large for tin(II)."}, "notes": ["The parameters are for atoms at rest. Velocities are for the γ ray of 23.87 keV. The splitting has the sign of eQVzz, for the excited level's tabulated quadrupole moment Q of −132 mb (Stone, IAEA, INDC(NDS)-0833, 2021). A site's number counts its element's sites in the structure's order.", "The isomer shift is against CaSnO₃ or SnO₂, from the density at the nucleus by a straight line that is fitted to the measured shifts of 27 sites. How well it ranks similar crystals hasn't been tested.", "Spin–orbit coupling is left out, which can move the gradients at and beside Sn. In our tests it moved some heavy elements' by next to nothing, and Bi's in Bi₂Se₃ by over half."], "structure": {"cell": {"a": 5.049, "b": 31.035, "c": 4.611}, "sites": [["Ba", "4c", 0, 0.0776, 0.25], ["Sr", "4c", 0, 0.7961, 0.25], ["Sn", "4c", 0, 0.3736, 0.25], ["Sn", "4c", 0, 0.4726, 0.25], ["Sn", "4c", 0, 0.685, 0.25]], "relaxed_in": "r²SCAN", "starting_structure": "a calculated one from the Alexandria database"}, "values": {"sites": {"Sn1": {"isomer_shift_mm_per_s": 2.21, "quadrupole_splitting_mm_per_s": 1.22, "Vzz_1e21_V_per_m2": -14.7, "asymmetry": 0.02, "Vzz_axis": "along a"}, "Sn2": {"isomer_shift_mm_per_s": 2.39, "quadrupole_splitting_mm_per_s": -1.02, "Vzz_1e21_V_per_m2": 11.9, "asymmetry": 0.46, "Vzz_axis": "along b (towards a neighbouring Sn)"}, "Sn3": {"isomer_shift_mm_per_s": 2.04, "quadrupole_splitting_mm_per_s": 1.1, "Vzz_1e21_V_per_m2": -13.2, "asymmetry": 0.17, "Vzz_axis": "along a"}}, "mean_isomer_shift_mm_per_s": 2.21}, "ground_state": {"method": "r²SCAN", "program": "dft", "energy_above_hull_meV_per_atom": 55, "magnetic_order": "none"}, "notes_on_the_results": {"notes": ["By Löwdin's projections, Sn1's valence shell holds 1.42 s and 2.78 p electrons, of which the p orbital along the axis of Vzz holds 1.11 electrons, and the two across it 0.83 each on average; Sn2's valence shell holds 1.47 s and 2.71 p electrons, of which the p orbital along the axis of Vzz holds 0.79 electrons, and the two across it 0.96 each on average; Sn3's valence shell holds 1.38 s and 2.98 p electrons, of which the p orbital along the axis of Vzz holds 1.16 electrons, and the two across it 0.91 each on average. These counts move charge from anions to cations, so they compare only between sites with like neighbours, and to about 0.03 electron. In our tests such counts followed large changes of a gradient, but not always those of about 10%. In a few test crystals an s electron was worth about +3.6 mm/s of shift, and a p electron −0.4."]}, "run_times": {"this_property": ["r²SCAN single point with electric field gradients, 2 runs (10 atoms): 20 s (504 k-points) and 40 s (1,120 k-points) on 16 vCPUs (AMD EPYC).", "r²SCAN single point (10 atoms, 240 k-points): 69 s on 4 vCPUs (AMD EPYC).", "Together these used 21 vCPU-minutes."]}}